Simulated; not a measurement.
{"formula": "Sr3CuMnO6", "space_group": "C2/c", "property": "magnetic ordering temperature, exchange couplings and magnons", "method": {"name": "r²SCAN+U (U = 3 eV on Cu and 1.7 eV on Mn) fit to collinear orders' energies, with a classical Monte Carlo", "program": "The DFT code and UppASD 6.0.2", "known_error": "On oxides and fluorides with a U it was mostly too low, and came within a quarter of the measured ordering temperature for 7 of 9 in our first test but only 1 of 11 in a second, where it gave 0.1 to 2 times the measured one, and it was far too high for a ferromagnetic iodide."}, "notes": ["These values belong to the calculated collinear order, which may well not be the real one, and another order would have others.", "The couplings are from the energies of collinear orders, with the relaxed crystal held. 24 runs were made, in cells of up to 44 atoms. The k-meshes have 18 to 36 points.", "Without a U, this fit gave KCuF₃ five times its measured temperature, so with spins on Cu its temperatures may be far too high.", "The model leaves out anisotropy, which can hold a collinear order against a small gain.", "The Curie–Weiss temperature is much rougher than an ordering temperature, and can have the wrong sign where couplings compete.", "A coupling's neighbours are the number of such pairs that an atom of its first site has, on average.", "With a U the couplings and magnons may still be too strong. Classical spins order too low, which can hide that in the temperature.", "The remaining notes are on the crystal's structure and ground state.", "In our tests on ten oxides and oxychlorides of divalent Cu, the gap in r²SCAN with a U missed measured ones by 0.4 eV on average, and was from 1.0 too narrow to 0.4 too wide.", "r²SCAN+U can choose the wrong magnetic order, or give one to a crystal that really has none.", "Where Cu is beyond divalent, the gap and the moments can be false: r²SCAN with a U gave both to LaCuO₃, whose films are paramagnetic metals (Wang et al., arXiv:2504.07369, 2025)."], "caution": "Some of these results are doubtful; see the notes after them.", "structure": {"cell": {"a": 9.092, "b": 9.638, "c": 6.638, "beta": 93.47}, "sites": [["Sr", "4e", 0, 0.1024, 0.25], ["Sr", "8f", 0.1845, 0.4265, 0.3804], ["Cu", "4e", 0, 0.7032, 0.25], ["Mn", "4c", 0.25, 0.25, 0], ["O", "8f", 0.0625, 0.3364, 0.0398], ["O", "8f", 0.147, 0.0825, 0.9273], ["O", "8f", 0.2171, 0.312, 0.7233]], "relaxed_in": "r²SCAN+U (U = 3 eV on Cu and 1.7 eV on Mn)", "starting_structure": "a calculated one from the Open Quantum Materials Database"}, "values": {"neel_temperature_K": null, "mean_field_temperature_K": null, "curie_weiss_temperature_K": -25, "model_keeps_the_order": false, "magnon_bandwidth_meV": null, "mean_spins_with_what_they_induce_μB": {"Cu": 1.0, "Mn": 3.0}, "chief_couplings": [{"pair": "Cu–Mn", "distance_Å": 2.77, "neighbours": 2, "spins": "half opposed", "J_meV": -2.45}, {"pair": "Cu–Mn", "distance_Å": 5.61, "neighbours": 2, "spins": "half opposed", "J_meV": -0.04}, {"pair": "Cu–Mn", "distance_Å": 6.01, "neighbours": 2, "spins": "half opposed", "J_meV": -0.1}, {"pair": "Cu–Cu", "distance_Å": 5.13, "neighbours": 2, "spins": "opposed", "J_meV": 0.04}, {"pair": "Cu–Cu", "distance_Å": 5.54, "neighbours": 2, "spins": "opposed", "J_meV": -1.35}, {"pair": "Cu–Cu", "distance_Å": 5.86, "neighbours": 2, "spins": "opposed", "J_meV": 0.04}, {"pair": "Cu–Cu", "distance_Å": 6.63, "neighbours": 2, "spins": "parallel", "J_meV": -0.13}, {"pair": "Cu–Cu", "distance_Å": 6.63, "neighbours": 2, "spins": "opposed", "J_meV": -0.05}, {"pair": "Cu–Cu", "distance_Å": 6.63, "neighbours": 4, "spins": "parallel", "J_meV": 0.01}, {"pair": "Mn–Mn", "distance_Å": 5.46, "neighbours": 2, "spins": "opposed", "J_meV": -1.71}, {"pair": "Mn–Mn", "distance_Å": 5.79, "neighbours": 2, "spins": "opposed", "J_meV": -0.02}, {"pair": "Mn–Mn", "distance_Å": 5.85, "neighbours": 4, "spins": "opposed", "J_meV": -0.16}, {"pair": "Mn–Mn", "distance_Å": 6.63, "neighbours": 2, "spins": "parallel", "J_meV": 0.37}, {"pair": "Mn–Mn", "distance_Å": 6.63, "neighbours": 2, "spins": "parallel", "J_meV": -0.21}, {"pair": "Mn–Mn", "distance_Å": 6.63, "neighbours": 2, "spins": "parallel", "J_meV": 0.11}]}, "ground_state": {"method": "r²SCAN+U", "program": "dft", "energy_above_hull_meV_per_atom": 12, "magnetic_order": "antiferromagnetic"}, "notes_on_the_results": {"notes": ["They are fitted to E = −Σ J e·e over pairs of unit vectors, so a positive J favours parallel spins. There are 16 couplings, out to 6.6 Å, which take in those of longer bonds. Of the couplings, 1 is too small to tell from none, and taken as none. The fit misses the energies by 0.00 meV per spin, where those energies span 6.1 meV per spin. One of the orders lies 0.15 meV per spin below the calculated order.", "All of one atom's couplings add up to: Cu +2.42, Mn +4.63 meV. In such a sum each counts as positive where it favours this order. In the model, parallel spins lie 6.0 meV per spin above this order, with the structure held.", "Cooled in UppASD, the model ends in a spiral or canted state, 0.46 meV per spin below this order. That gain is 20.6% of the cooled state's energy. In that state the Cu–Mn pairs at 2.77 Å that are parallel in this order have a mean cosine of −0.35, and the Cu–Mn pairs at 2.77 Å that are opposed in this order have a mean cosine of −0.35.", "In a classical Monte Carlo (UppASD) the cooled state orders at 5.3 K, against 18 K in mean field. Since that state isn't the collinear order that was calculated, neither of its temperatures is given as a value.", "With the same couplings, quantum spins that all had one S would have mean-field and Curie–Weiss temperatures (S + 1)/S times as large as these classical ones. But the model's moments differ in size, and if the real spins do too, no such factor holds."]}, "run_times": {"this_property": ["r²SCAN+U single point, 21 runs (spin-polarised): from 13 s (22 atoms, 36 k-points) to 57 s (44 atoms, 18 k-points) on 16 vCPUs (AMD EPYC), summing to 11 min.", "r²SCAN+U single point, 3 runs (22 atoms, 36 k-points, spin-polarised): 29 to 48 s each on 4 vCPUs (AMD EPYC), summing to 1.8 min.", "UppASD, classical Heisenberg Monte Carlo temperature scan with the model's ground state (4 spins and 40 couplings per cell, supercells of some thousands of spins): 2.5 min on 16 vCPUs (Intel Xeon).", "Together these used 3.6 vCPU-hours."]}}